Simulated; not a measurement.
{"formula": "Cu2HgSiS4", "space_group": "I-42m", "property": "electric field gradients and quadrupole couplings", "method": {"name": "r²SCAN", "program": "dft", "known_error": "These runs use's own PAW data, which differ from the ground state's."}, "notes": ["The gradients are for atoms at rest. Vzz is the tensor's principal value of largest size. A coupling is the size of eQVzz/h, for the isotope's tabulated quadrupole moment Q (Stone, IAEA, INDC(NDS)-0833, 2021).", "Spin–orbit coupling is left out, which can move the gradients at and beside Hg. In our tests it moved some heavy elements' by next to nothing, and Bi's in Bi₂Se₃ by over half.", "We haven't compared a gradient at Hg with measurement, so the known error doesn't cover it.", "The remaining notes are on the crystal's structure and ground state.", "r²SCAN puts Cu's and Ag's filled d levels too high, so such a compound's gap is typically 0.6 to 1.1 eV too narrow, and can close."], "values": {"sites": {"Cu": {"Vzz_1e21_V_per_m2": -0.5, "asymmetry": 0.0, "isotope": "63Cu", "quadrupole_coupling_size_MHz": 2.67, "highest_NQR_line_MHz": 1.34}, "Hg": {"Vzz_1e21_V_per_m2": 16.5, "asymmetry": 0.0, "Vzz_axis": "along c", "isotope": "201Hg", "quadrupole_coupling_size_MHz": 155, "highest_NQR_line_MHz": 77.3}, "Si": {"Vzz_1e21_V_per_m2": -0.55, "asymmetry": 0.0}, "S": {"Vzz_1e21_V_per_m2": 8.55, "asymmetry": 0.63, "isotope": "33S", "quadrupole_coupling_size_MHz": 14.3, "highest_NQR_line_MHz": 7.64}}}, "structure": {"cell": {"a": 5.467, "c": 10.275}, "sites": [["Cu", "4d", 0, 0.5, 0.25], ["Hg", "2a", 0, 0, 0], ["Si", "2b", 0, 0, 0.5], ["S", "8i", 0.2167, 0.2167, 0.3692]], "relaxed_in": "r²SCAN", "starting_structure": "a calculated one from the Alexandria database"}, "ground_state": {"method": "r²SCAN", "program": "dft", "energy_above_hull_meV_per_atom": 0, "magnetic_order": "none"}, "run_times": {"this_property": ["r²SCAN single point with electric field gradients (8 atoms, 245 k-points): 29 s on 4 vCPUs (Intel Xeon)."]}}